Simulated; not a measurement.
{"formula": "NaNd2IrO6", "space_group": "P2_1/c", "property": "infrared spectrum", "method": {"name": "r²SCAN, from the harmonic vibrations at Γ and the Born charges, with those charges from Berry phases, and with the electronic permittivity in HSE06", "program": "our DFT code", "known_error": "In our tests of r²SCAN on 200 measured infrared and Raman lines of 41 crystals, half of the frequencies were within 1.6% and nine in ten within 7%, soft ones worst, but no intensity was compared with a measurement; none of those tests used our PAW files with 4f in the core or was on a magnet."}, "notes": ["In our tests HSE06's electronic permittivity was 5% below the measured one in MnO, and 7 to 25% below PBEsol+U's in four oxides.", "By symmetry, the optical modes are 12Ag + 12Bg, seen in Raman spectra alone; and 17Au + 16Bu, seen in infrared spectra alone.", "Only a few kinds of bond are examined in naming a mode's motion, so it may also stretch others.", "The magnetic order has less symmetry than the atoms, and the modes are averaged over its domains, so any splitting that it causes is left out.", "The lines are at their harmonic, transverse frequencies. Stability away from Γ wasn't calculated. Intensities are areas, averaged over directions and for a mole of the formula as it's written. A relative one has the largest as 100, and is null where symmetry forbids the line. Brackets give the direction of the field that is absorbed. Only the main shares of the kinetic energy are given.", "The values leave out spin–orbit coupling.", "The remaining notes are on the crystal's structure and ground state.", "Nd is calculated as trivalent, with its 4f electrons held in the core, so their moment and levels are left out. Its PAW file is pslibrary's, regenerated with an added f projector that was set by agreement with VASP.", "r²SCAN can choose the wrong magnetic order, or give one to a crystal that really has none."], "caution": "Some of these results are doubtful; see the notes after them.", "values": {"infrared_active_lines": 33, "strongest_line_cm-1": 411, "its_intensity_km_per_mol": 1054, "total_intensity_km_per_mol": 8153, "highest_polar_longitudinal_frequency_cm-1": 704, "lines": [{"frequency_cm-1": 73, "symmetry": "Au (∥ b)", "relative_intensity": 0, "raman_active": false, "kinetic_energy": "Nd 54%, Ir 31%"}, {"frequency_cm-1": 94, "symmetry": "Bg", "relative_intensity": null, "raman_active": true, "kinetic_energy": "Nd 93%"}, {"frequency_cm-1": 95, "symmetry": "Au (∥ b)", "relative_intensity": 0, "raman_active": false, "kinetic_energy": "Nd 80%"}, {"frequency_cm-1": 98, "symmetry": "Ag", "relative_intensity": null, "raman_active": true, "kinetic_energy": "Nd 93%"}, {"frequency_cm-1": 105, "symmetry": "Bu (⊥ b)", "relative_intensity": 3, "raman_active": false, "kinetic_energy": "Ir 57%, Nd 30%", "motion": "shifts IrO₆ groups"}, {"frequency_cm-1": 124, "symmetry": "Ag", "relative_intensity": null, "raman_active": true, "kinetic_energy": "Nd 94%"}, {"frequency_cm-1": 125, "symmetry": "Bg", "relative_intensity": null, "raman_active": true, "kinetic_energy": "Nd 76%, O 24%"}, {"frequency_cm-1": 127, "symmetry": "Ag", "relative_intensity": null, "raman_active": true, "kinetic_energy": "Nd 83%, O 17%"}, {"frequency_cm-1": 132, "symmetry": "Au (∥ b)", "relative_intensity": 0, "raman_active": false, "kinetic_energy": "Ir 58%, Nd 19%", "motion": "shifts IrO₆ groups"}, {"frequency_cm-1": 136, "symmetry": "Bu (⊥ b)", "relative_intensity": 30, "raman_active": false, "kinetic_energy": "Nd 48%, Ir 38%"}, {"frequency_cm-1": 144, "symmetry": "Au (∥ b)", "relative_intensity": 7, "raman_active": false, "kinetic_energy": "Ir 51%, Nd 29%, O 15%", "motion": "shifts IrO₆ groups"}, {"frequency_cm-1": 144, "symmetry": "Bu (⊥ b)", "relative_intensity": 2, "raman_active": false, "kinetic_energy": "Nd 57%, Ir 16%"}, {"frequency_cm-1": 153, "symmetry": "Bu (⊥ b)", "relative_intensity": 26, "raman_active": false, "kinetic_energy": "Nd 48%, Ir 34%"}, {"frequency_cm-1": 156, "symmetry": "Bg", "relative_intensity": null, "raman_active": true, "kinetic_energy": "Nd 94%"}, {"frequency_cm-1": 167, "symmetry": "Au (∥ b)", "relative_intensity": 14, "raman_active": false, "kinetic_energy": "Nd 49%, Ir 39%"}, {"frequency_cm-1": 212, "symmetry": "Bg", "relative_intensity": null, "raman_active": true, "kinetic_energy": "O 82%, Nd 18%", "motion": "turns IrO₆ groups"}, {"frequency_cm-1": 230, "symmetry": "Ag", "relative_intensity": null, "raman_active": true, "kinetic_energy": "O 83%, Nd 17%", "motion": "turns IrO₆ groups"}, {"frequency_cm-1": 231, "symmetry": "Au (∥ b)", "relative_intensity": 14, "raman_active": false, "kinetic_energy": "Na 75%"}, {"frequency_cm-1": 238, "symmetry": "Ag", "relative_intensity": null, "raman_active": true, "kinetic_energy": "O 93%", "motion": "turns IrO₆ groups"}, {"frequency_cm-1": 241, "symmetry": "Bu (⊥ b)", "relative_intensity": 5, "raman_active": false, "kinetic_energy": "Na 85%"}, {"frequency_cm-1": 260, "symmetry": "Bg", "relative_intensity": null, "raman_active": true, "kinetic_energy": "O 93%", "motion": "turns IrO₆ groups"}, {"frequency_cm-1": 267, "symmetry": "Au (∥ b)", "relative_intensity": 0, "raman_active": false, "kinetic_energy": "Na 64%, O 31%"}, {"frequency_cm-1": 268, "symmetry": "Bu (⊥ b)", "relative_intensity": 13, "raman_active": false, "kinetic_energy": "Na 82%"}, {"frequency_cm-1": 275, "symmetry": "Au (∥ b)", "relative_intensity": 0, "raman_active": false, "kinetic_energy": "O 69%, Na 25%", "motion": "bends IrO₆ groups"}, {"frequency_cm-1": 279, "symmetry": "Bg", "relative_intensity": null, "raman_active": true, "kinetic_energy": "O 96%", "motion": "turns IrO₆ groups"}, {"frequency_cm-1": 280, "symmetry": "Ag", "relative_intensity": null, "raman_active": true, "kinetic_energy": "O 99%", "motion": "turns IrO₆ groups"}, {"frequency_cm-1": 293, "symmetry": "Au (∥ b)", "relative_intensity": 0, "raman_active": false, "kinetic_energy": "Na 69%, O 23%"}, {"frequency_cm-1": 293, "symmetry": "Bu (⊥ b)", "relative_intensity": 21, "raman_active": false, "kinetic_energy": "O 48%, Na 45%", "motion": "stretches Nd–O"}, {"frequency_cm-1": 298, "symmetry": "Bu (⊥ b)", "relative_intensity": 26, "raman_active": false, "kinetic_energy": "O 80%", "motion": "bends IrO₆ groups"}, {"frequency_cm-1": 318, "symmetry": "Bu (⊥ b)", "relative_intensity": 12, "raman_active": false, "kinetic_energy": "O 58%, Ir 20%, Na 18%", "motion": "bends IrO₆ groups"}, {"frequency_cm-1": 325, "symmetry": "Au (∥ b)", "relative_intensity": 7, "raman_active": false, "kinetic_energy": "O 83%", "motion": "bends IrO₆ groups"}, {"frequency_cm-1": 337, "symmetry": "Au (∥ b)", "relative_intensity": 26, "raman_active": false, "kinetic_energy": "O 84%", "motion": "bends IrO₆ groups"}, {"frequency_cm-1": 354, "symmetry": "Au (∥ b)", "relative_intensity": 53, "raman_active": false, "kinetic_energy": "O 74%", "motion": "bends IrO₆ groups"}, {"frequency_cm-1": 356, "symmetry": "Ag", "relative_intensity": null, "raman_active": true, "kinetic_energy": "O 98%", "motion": "bends IrO₆ groups"}, {"frequency_cm-1": 357, "symmetry": "Bu (⊥ b)", "relative_intensity": 26, "raman_active": false, "kinetic_energy": "O 68%, Na 24%", "motion": "bends IrO₆ groups"}, {"frequency_cm-1": 364, "symmetry": "Bu (⊥ b)", "relative_intensity": 30, "raman_active": false, "kinetic_energy": "O 90%", "motion": "bends IrO₆ groups"}, {"frequency_cm-1": 372, "symmetry": "Bg", "relative_intensity": null, "raman_active": true, "kinetic_energy": "O 97%", "motion": "bends IrO₆ groups"}, {"frequency_cm-1": 388, "symmetry": "Ag", "relative_intensity": null, "raman_active": true, "kinetic_energy": "O 97%", "motion": "bends IrO₆ groups"}, {"frequency_cm-1": 411, "symmetry": "Bu (⊥ b)", "relative_intensity": 100, "raman_active": false, "kinetic_energy": "O 89%", "motion": "bends IrO₆ groups"}, {"frequency_cm-1": 422, "symmetry": "Bg", "relative_intensity": null, "raman_active": true, "kinetic_energy": "O 97%", "motion": "bends IrO₆ groups"}, {"frequency_cm-1": 424, "symmetry": "Ag", "relative_intensity": null, "raman_active": true, "kinetic_energy": "O 99%", "motion": "bends IrO₆ groups"}, {"frequency_cm-1": 437, "symmetry": "Au (∥ b)", "relative_intensity": 10, "raman_active": false, "kinetic_energy": "O 90%", "motion": "bends IrO₆ groups"}, {"frequency_cm-1": 449, "symmetry": "Au (∥ b)", "relative_intensity": 30, "raman_active": false, "kinetic_energy": "O 95%", "motion": "bends IrO₆ groups"}, {"frequency_cm-1": 462, "symmetry": "Bg", "relative_intensity": null, "raman_active": true, "kinetic_energy": "O 99%", "motion": "bends IrO₆ groups"}, {"frequency_cm-1": 491, "symmetry": "Bu (⊥ b)", "relative_intensity": 1, "raman_active": false, "kinetic_energy": "O 98%", "motion": "bends IrO₆ groups"}, {"frequency_cm-1": 532, "symmetry": "Ag", "relative_intensity": null, "raman_active": true, "kinetic_energy": "O 100%", "motion": "stretches Ir–O antisymmetrically"}, {"frequency_cm-1": 560, "symmetry": "Au (∥ b)", "relative_intensity": 91, "raman_active": false, "kinetic_energy": "O 90%", "motion": "stretches Ir–O antisymmetrically"}, {"frequency_cm-1": 561, "symmetry": "Bu (⊥ b)", "relative_intensity": 95, "raman_active": false, "kinetic_energy": "O 90%", "motion": "stretches Ir–O antisymmetrically"}, {"frequency_cm-1": 562, "symmetry": "Bg", "relative_intensity": null, "raman_active": true, "kinetic_energy": "O 100%", "motion": "stretches Ir–O antisymmetrically"}, {"frequency_cm-1": 568, "symmetry": "Bu (⊥ b)", "relative_intensity": 37, "raman_active": false, "kinetic_energy": "O 88%", "motion": "stretches Ir–O antisymmetrically"}, {"frequency_cm-1": 571, "symmetry": "Bu (⊥ b)", "relative_intensity": 56, "raman_active": false, "kinetic_energy": "O 93%", "motion": "stretches Ir–O antisymmetrically"}, {"frequency_cm-1": 574, "symmetry": "Au (∥ b)", "relative_intensity": 4, "raman_active": false, "kinetic_energy": "O 89%", "motion": "stretches Ir–O antisymmetrically"}, {"frequency_cm-1": 588, "symmetry": "Ag", "relative_intensity": null, "raman_active": true, "kinetic_energy": "O 100%", "motion": "stretches Ir–O antisymmetrically"}, {"frequency_cm-1": 613, "symmetry": "Au (∥ b)", "relative_intensity": 30, "raman_active": false, "kinetic_energy": "O 89%", "motion": "stretches Ir–O antisymmetrically"}, {"frequency_cm-1": 614, "symmetry": "Bg", "relative_intensity": null, "raman_active": true, "kinetic_energy": "O 100%", "motion": "stretches Ir–O antisymmetrically"}, {"frequency_cm-1": 647, "symmetry": "Bg", "relative_intensity": null, "raman_active": true, "kinetic_energy": "O 100%", "motion": "stretches Ir–O"}, {"frequency_cm-1": 685, "symmetry": "Ag", "relative_intensity": null, "raman_active": true, "kinetic_energy": "O 100%", "motion": "stretches Ir–O symmetrically"}]}, "structure": {"cell": {"a": 5.498, "b": 5.908, "c": 9.518, "beta": 123.13}, "sites": [["Na", "2a", 0, 0, 0], ["Nd", "4e", 0.2245, 0.0736, 0.7441], ["Ir", "2d", 0.5, 0, 0.5], ["O", "4e", 0.1493, 0.1753, 0.4468], ["O", "4e", 0.279, 0.722, 0.438], ["O", "4e", 0.3776, 0.0452, 0.2629]], "relaxed_in": "r²SCAN", "starting_structure": "a measured one from the Crystallography Open Database"}, "ground_state": {"method": "r²SCAN", "program": "our DFT code", "energy_above_hull_meV_per_atom": 0, "magnetic_order_without_4f_moments": "antiferromagnetic"}, "notes_on_the_results": {"notes": ["The second strongest line, at 561 cm⁻¹, is 95% as strong as the strongest, so a small error could make them change places.", "The Born charges, as means over directions and each element's atoms, are 1.25 for Na, 4.08 for Nd, 4.72 for Ir and −2.36 for O. A line's dipole needn't follow from the mean Born charges, since their principal values run from 3.50 to 6.49 for Ir and from −4.07 to −1.33 for O.", "The remaining notes are on the crystal's structure and ground state.", "Without a U, the gap in r²SCAN of a compound with moments on an open d shell can be several times too narrow.", "The ground state leaves out spin–orbit coupling, which is strong on Ir, and can change or remove the moments, and with them the order and any gap.", "By the formula's charges, its Ir has four 5d electrons, and in an octahedron spin–orbit coupling usually leaves such an ion with no moment (J = 0). So the real crystal may well have no moments on Ir, and no order of them. In our tests K₂OsBr₆ and Ba₂YIrO₆ kept their moments even with the coupling, though both are really non-magnetic (Warzanowski et al., doi:10.1103/PhysRevB.108.125120, 2023; and Hammerath et al., arXiv:1707.06027, 2017)."]}, "run_times": {"this_property": ["Our DFT code, r²SCAN finite-difference Γ-point phonons with their ground state (40 atoms, 84 k-points, spin-polarised): 5.7 h on 16 vCPUs (AMD EPYC).", "Our DFT code, r²SCAN single point with Berry-phase polarisation, 61 runs (40 atoms, 140 k-points, spin-polarised): 89 s to 8.0 min each on 16 vCPUs, summing to 4.5 h.", "Our DFT code, HSE06 single point (40 atoms, 16 k-points, spin-polarised): 26 min on 16 vCPUs (AMD EPYC).", "Our DFT code, HSE06 DFPT permittivity and Born charges with their ground state (40 atoms, 16 k-points, spin-polarised): 2.1 h on 32 vCPUs (Intel Xeon).", "Together these used 236 vCPU-hours."]}}